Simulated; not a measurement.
{"material": "amorphous SiO₂/largely crystalline HfO₂ with an oxide layer of 50% Li and 50% U", "family": "dipole layers between amorphous silica and largely crystalline hafnia", "design": {"dopant": "Li", "codopant": "U", "share": 50}, "added_cations_1e14_per_cm2": {"Li": 3.63, "U": 3.63}, "method": "Learned potentials made this structure. NEP89 quenched the two films, and PET-MAD relaxed them, and then, with every mass set to 25 u, melted the middle of the stack at 5000 K, held it at 3200 K for 4.5 ps, cooled it to 1400 K in 9 ps and then to 100 K, and relaxed it. r²SCAN at 500 eV (PAW, Γ point, dipole correction) then relaxed it for up to 12 steps, towards 0.12 eV/Å. Atoms tagged 0 stayed where the potentials put them, and those tagged 2 moved as one body. The undoped stacks' and crystalline oxides' values were calculated beforehand in the DFT code, with the same PAW files. A threshold shift is the vacuum step of a blank, which is the same stack with a layer of HfO₂, less this stack's.", "check_against_measurements": "This method missed its check: for six elements, differences between mean shifts were 0.32 V off, where 0.25 was allowed and predicting no change gives 0.44. That supports a large change's direction, and not its size. The other quantities are unchecked. No measured shift was compared for Li. No measured shift was compared for U.", "limits": "There is no silicon channel, gate metal or fixed charge, and the layer was put at the interface by hand. The potentials have no explicit long-range electrostatics. PET-MAD's energies favour large dipoles more than r²SCAN's do, so it probably exaggerates differences between layers. The slab's free faces can set its gap. The melt's height is fixed by an assumed volume for each oxide, which the added thickness mostly repeats.", "note": "This is one small glass. Its step scatters from glass to glass by 0.6 to 1.2 V, depending on the layer, so only the mean of many is a prediction. A state's shares are as the DFT code divides it among the atoms, and another division would give other shares.", "zero_of_the_shifts": "The blank only adds HfO₂ to HfO₂, which should shift nothing, yet its vacuum step lies 0.26 ± 0.05 V from that of the stack with no layer, for an unknown cause. So the zero of these shifts is unsure by about that much, and those from the blank were mostly more negative than the measured ones.", "threshold_shift_of_all_cells_V": {"mean": -0.603, "standard_error": 0.077, "cells": 122, "mean_from_the_stack_with_no_layer": -0.338}, "r2SCAN": {"vacuum_step_hafnia_less_silica_eV": -0.613, "slab_gap_eV": 1.155, "highest_filled_state_shares": {"O": 0.95, "Si": 0.0, "Hf": 0.04, "U": 0.0, "Li": 0.0}, "lowest_empty_state_shares": {"O": 0.11, "Si": 0.0, "Hf": 0.01, "U": 0.89, "Li": 0.0}, "threshold_shift_V": -1.047, "largest_force_left_eV_per_angstrom": 0.087, "dopants": {"Li": {"effective_coordination_number": 3.09, "oxygen_bond_angstrom": 1.953, "share_of_its_oxygens_on_Si": 0.62, "share_of_its_oxygens_on_Hf": 0.54}, "U": {"effective_coordination_number": 4.03, "oxygen_bond_angstrom": 1.978, "share_of_its_oxygens_on_Si": 0.06, "share_of_its_oxygens_on_Hf": 0.62}}, "Si_O_Si_bridges": 44, "oxygens_on_one_Si": 8, "O_O_bonds": 0}, "structure_from_the_learned_potentials": {"cell_angstrom": [10.5, 10.5, 29.0], "elements": "O O O O O O Si O O O O Si O Si O O O O O O Si Si O O O Si O O Si Si O O Si O O O Si Si O O O Si O Si O Si O O O O O Si Si Si O O Si Si O Si O Si O Si O O O Si O O O Si O Hf Hf O O Hf O Hf Hf O O Hf O O Hf O O O O O Hf Hf Hf O O O O O O Hf O Hf O O O Hf O Hf O Hf Hf Hf O O Hf O O O O O O Hf O O O O O O O O Hf O O O Hf Hf O O Hf Hf O O O O O U U O O O U O O Li O Li O O U O O O Li Li", "tags": "0111001010010010101010111001010000101100101101000110011100100100110111011222112211222222211111112221222212221112211111212111122211211221212221111111111111111111111111", "positions_angstrom": [[5.513, 0.102, 5.584], [9.627, 0.442, 9.73], [6.423, 4.358, 11.876], [6.218, 6.806, 10.367], [1.048, 9.253, 6.347], [4.401, 6.578, 8.472], [4.318, 3.695, 9.689], [0.268, 1.223, 5.542], [7.022, 1.873, 12.062], [9.171, 1.807, 7.528], [7.974, 6.078, 5.414], [5.726, 2.866, 12.065], [6.774, 4.021, 6.393], [9.333, 6.546, 8.156], [8.116, 10.052, 11.835], [2.059, 8.61, 8.661], [9.993, 8.539, 11.113], [5.366, 3.629, 8.474], [9.585, 6.435, 9.754], [2.837, 3.448, 9.034], [5.173, 7.632, 9.4], [8.251, 4.642, 6.193], [4.318, 5.059, 10.613], [10.429, 5.974, 12.255], [4.846, 2.632, 13.38], [6.03, 10.327, 8.598], [4.247, 4.987, 6.43], [6.299, 0.149, 10.134], [10.263, 1.562, 8.681], [2.452, 8.444, 10.235], [8.074, 7.434, 7.601], [4.642, 2.486, 6.175], [9.298, 1.867, 5.908], [9.106, 3.44, 5.471], [0.065, 0.424, 12.107], [2.879, 0.58, 6.082], [6.681, 0.279, 11.724], [0.712, 4.602, 12.728], [4.71, 0.629, 8.057], [7.489, 8.835, 5.487], [4.798, 2.57, 10.756], [4.408, 0.924, 6.467], [1.606, 7.132, 10.692], [1.67, 0.576, 11.862], [7.22, 0.104, 7.544], [5.602, 5.686, 11.399], [5.75, 8.758, 8.36], [9.016, 5.047, 7.582], [2.831, 7.26, 6.526], [2.002, 1.613, 10.671], [2.186, 9.656, 11.27], [1.318, 0.357, 6.463], [1.547, 7.996, 7.253], [1.644, 3.083, 10.133], [1.739, 4.678, 14.044], [1.537, 4.114, 11.385], [7.268, 7.373, 6.168], [4.265, 6.544, 6.85], [2.114, 7.206, 16.612], [5.257, 3.793, 6.862], [1.049, 0.831, 8.0], [5.69, 6.147, 14.386], [5.643, 7.14, 6.208], [7.098, 10.354, 5.932], [5.444, 4.708, 17.755], [4.057, 8.244, 10.406], [0.276, 7.023, 7.536], [9.562, 10.104, 11.142], [5.314, 6.468, 12.798], [0.213, 2.953, 9.376], [8.124, 0.929, 5.27], [0.006, 7.008, 10.979], [2.318, 10.063, 19.931], [0.463, 1.987, 23.299], [0.463, 7.242, 23.297], [5.716, 3.14, 23.721], [9.228, 10.198, 20.067], [1.455, 5.309, 16.124], [9.217, 8.392, 23.722], [9.214, 9.827, 22.193], [0.435, 10.463, 19.133], [10.401, 6.46, 15.462], [2.208, 8.39, 23.723], [7.463, 7.243, 23.302], [7.462, 0.738, 21.713], [3.962, 0.738, 21.71], [2.213, 4.576, 22.2], [5.714, 8.391, 23.73], [9.214, 5.949, 23.671], [3.806, 7.077, 18.961], [5.758, 4.928, 20.16], [2.071, 5.144, 20.042], [9.695, 3.551, 18.121], [3.961, 4.892, 19.187], [7.394, 0.65, 19.588], [9.283, 4.426, 19.899], [7.466, 3.464, 21.906], [3.963, 5.989, 21.715], [0.466, 5.981, 21.718], [0.312, 5.332, 17.87], [0.465, 3.455, 21.908], [3.962, 7.24, 23.302], [5.71, 0.7, 23.667], [2.212, 9.825, 22.192], [2.859, 4.438, 17.306], [0.463, 8.705, 21.899], [2.216, 5.948, 23.672], [5.715, 4.58, 22.196], [4.761, 4.988, 15.001], [4.349, 1.168, 19.675], [8.42, 8.118, 16.037], [5.713, 9.828, 22.198], [9.217, 4.578, 22.199], [7.428, 5.692, 19.226], [0.733, 1.919, 18.609], [8.526, 1.884, 18.165], [0.79, 2.146, 14.543], [5.69, 10.08, 20.054], [2.211, 3.137, 23.728], [2.592, 1.985, 15.574], [3.964, 3.463, 21.911], [1.886, 9.782, 17.249], [3.392, 2.938, 19.342], [6.376, 4.091, 16.189], [4.713, 9.128, 17.129], [9.212, 0.697, 23.666], [3.964, 8.711, 21.913], [0.462, 0.731, 21.714], [8.095, 4.68, 17.475], [8.928, 6.945, 19.556], [7.462, 5.99, 21.718], [10.248, 3.384, 13.25], [0.29, 6.285, 19.647], [9.214, 3.139, 23.726], [5.711, 5.949, 23.67], [7.736, 2.66, 15.592], [7.464, 1.994, 23.295], [2.411, 2.472, 17.564], [7.462, 8.712, 21.911], [2.212, 0.695, 23.664], [3.962, 1.99, 23.296], [8.293, 0.914, 16.344], [0.85, 8.102, 18.865], [3.699, 0.928, 17.821], [7.372, 10.108, 17.847], [6.643, 10.452, 15.454], [6.054, 2.088, 19.49], [0.116, 8.384, 16.234], [4.519, 0.888, 14.937], [5.566, 7.647, 14.962], [9.754, 1.063, 14.962], [5.198, 2.314, 15.947], [6.552, 8.593, 16.656], [0.601, 9.067, 14.628], [7.132, 5.539, 14.865], [4.936, 8.659, 13.31], [3.737, 9.82, 14.548], [8.61, 6.088, 15.799], [9.952, 10.109, 17.293], [6.638, 7.15, 18.037], [2.941, 8.546, 18.204], [0.513, 3.333, 16.32], [2.143, 1.218, 13.252], [5.57, 10.302, 12.74], [3.606, 3.912, 14.071], [8.471, 2.555, 13.721]]}, "structure_after_r2SCAN": {"cell_angstrom": [10.5, 10.5, 29.0], "elements": "O O O O O O Si O O O O Si O Si O O O O O O Si Si O O O Si O O Si Si O O Si O O O Si Si O O O Si O Si O Si O O O O O Si Si Si O O Si Si O Si O Si O Si O O O Si O O O Si O Hf Hf O O Hf O Hf Hf O O Hf O O Hf O O O O O Hf Hf Hf O O O O O O Hf O Hf O O O Hf O Hf O Hf Hf Hf O O Hf O O O O O O Hf O O O O O O O O Hf O O O Hf Hf O O Hf Hf O O O O O U U O O O U O O Li O Li O O U O O O Li Li", "tags": "0111001010010010101010111001010000101100101101000110011100100100110111011222112211222222211111112221222212221112211111212111122211211221212221111111111111111111111111", "positions_angstrom": [[5.513, 0.102, 5.584], [9.592, 0.473, 9.718], [6.436, 4.411, 11.843], [6.259, 6.796, 10.288], [1.048, 9.253, 6.347], [4.401, 6.578, 8.472], [4.312, 3.695, 9.683], [0.268, 1.223, 5.542], [7.061, 1.928, 12.001], [9.171, 1.807, 7.528], [7.974, 6.078, 5.414], [5.759, 2.911, 12.044], [6.774, 4.021, 6.393], [9.333, 6.546, 8.156], [8.117, 10.088, 11.852], [2.059, 8.61, 8.661], [9.978, 8.591, 11.044], [5.366, 3.629, 8.474], [9.578, 6.451, 9.746], [2.837, 3.448, 9.034], [5.18, 7.634, 9.383], [8.251, 4.642, 6.193], [4.316, 5.075, 10.577], [10.395, 6.065, 12.214], [4.938, 2.703, 13.402], [6.03, 10.327, 8.598], [4.247, 4.987, 6.43], [6.337, 0.179, 10.111], [10.263, 1.562, 8.681], [2.47, 8.473, 10.228], [8.074, 7.434, 7.601], [4.642, 2.486, 6.175], [9.298, 1.867, 5.908], [9.106, 3.44, 5.471], [0.068, 0.445, 12.07], [2.879, 0.58, 6.082], [6.691, 0.328, 11.698], [0.728, 4.716, 12.589], [4.71, 0.629, 8.057], [7.489, 8.835, 5.487], [4.787, 2.594, 10.775], [4.408, 0.924, 6.467], [1.606, 7.181, 10.7], [1.661, 0.621, 11.806], [7.22, 0.104, 7.544], [5.605, 5.715, 11.331], [5.75, 8.758, 8.36], [9.016, 5.047, 7.582], [2.831, 7.26, 6.526], [1.949, 1.641, 10.598], [2.222, 9.702, 11.253], [1.318, 0.357, 6.463], [1.547, 7.996, 7.253], [1.615, 3.117, 10.073], [1.788, 4.798, 13.863], [1.529, 4.218, 11.256], [7.268, 7.373, 6.168], [4.265, 6.544, 6.85], [2.257, 7.488, 16.333], [5.257, 3.793, 6.862], [1.049, 0.831, 8.0], [5.638, 6.327, 14.234], [5.643, 7.14, 6.208], [7.098, 10.354, 5.932], [5.565, 5.046, 17.484], [4.072, 8.248, 10.398], [0.276, 7.023, 7.536], [9.544, 10.144, 11.124], [5.262, 6.581, 12.654], [0.186, 2.983, 9.327], [8.124, 0.929, 5.27], [-0.001, 7.074, 10.934], [2.409, 10.298, 19.616], [0.561, 2.287, 22.981], [0.562, 7.542, 22.979], [5.814, 3.44, 23.402], [9.312, 10.474, 19.768], [1.59, 5.586, 15.874], [9.315, 8.691, 23.404], [9.312, 10.127, 21.875], [0.526, 10.769, 18.898], [10.517, 6.718, 15.209], [2.306, 8.689, 23.405], [7.561, 7.543, 22.984], [7.561, 1.038, 21.394], [4.061, 1.037, 21.392], [2.312, 4.876, 21.882], [5.812, 8.691, 23.412], [9.312, 6.249, 23.353], [3.907, 7.449, 18.636], [5.865, 5.225, 19.859], [2.161, 5.453, 19.718], [9.791, 3.836, 17.842], [4.066, 5.261, 18.916], [7.492, 0.917, 19.284], [9.39, 4.742, 19.602], [7.565, 3.764, 21.588], [4.061, 6.289, 21.397], [0.564, 6.28, 21.4], [0.402, 5.635, 17.572], [0.563, 3.754, 21.59], [4.061, 7.54, 22.984], [5.808, 1.0, 23.349], [2.31, 10.124, 21.874], [2.967, 4.776, 17.075], [0.561, 9.004, 21.581], [2.314, 6.247, 23.354], [5.813, 4.88, 21.878], [4.773, 5.115, 14.836], [4.474, 1.498, 19.398], [8.508, 8.298, 15.76], [5.811, 10.128, 21.88], [9.315, 4.878, 21.881], [7.534, 5.972, 18.934], [0.831, 2.211, 18.39], [8.645, 2.149, 17.877], [0.895, 2.365, 14.388], [5.778, 10.385, 19.725], [2.309, 3.436, 23.41], [2.783, 2.359, 15.359], [4.062, 3.762, 21.593], [1.989, 10.084, 16.87], [3.547, 3.274, 19.05], [6.465, 4.298, 15.968], [4.84, 9.591, 16.781], [9.31, 0.997, 23.348], [4.062, 9.011, 21.595], [0.561, 1.03, 21.396], [8.193, 4.93, 17.18], [9.026, 7.252, 19.17], [7.56, 6.29, 21.4], [10.269, 3.501, 13.099], [0.384, 6.585, 19.346], [9.312, 3.439, 23.407], [5.81, 6.249, 23.352], [7.843, 2.886, 15.283], [7.562, 2.294, 22.977], [2.492, 2.816, 17.357], [7.561, 9.011, 21.593], [2.31, 0.995, 23.346], [4.06, 2.29, 22.978], [8.39, 1.167, 16.081], [0.93, 8.402, 18.479], [3.71, 1.196, 17.582], [7.475, 10.352, 17.551], [6.794, 10.593, 15.158], [6.178, 2.377, 19.123], [0.161, 8.591, 16.066], [4.595, 1.042, 14.994], [5.45, 7.825, 14.811], [9.904, 1.246, 14.813], [5.418, 2.405, 15.974], [6.648, 8.831, 16.359], [0.689, 9.274, 14.475], [7.121, 5.791, 14.659], [4.709, 8.856, 13.202], [3.672, 10.11, 14.461], [8.699, 6.317, 15.407], [10.054, 10.336, 17.066], [6.693, 7.465, 17.78], [3.056, 8.901, 17.842], [0.65, 3.582, 16.141], [2.144, 1.354, 13.142], [5.54, 10.389, 12.677], [3.622, 3.917, 14.03], [8.527, 2.704, 13.42]]}, "run_times": ["melt and quench of 2 cells with the learned potential PET-MAD, 64 runs (166 atoms): 2,204 to 5,526 s each on 4 vCPUs (AMD EPYC, Intel Xeon).", "r²SCAN relaxation, 127 runs (166 atoms): 460 to 5,782 s each on 16 vCPUs (AMD EPYC, Intel Xeon).", "HSE06 single point, 4 runs (166 atoms): 668 to 1,312 s each on 16 vCPUs (AMD EPYC, Intel Xeon)."]}